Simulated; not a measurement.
{"formula": "AgCoF3", "space_group": "R-3c", "property": "electronic permittivity and Born charges", "method": {"name": "HSE06 perturbation theory, with the ions held, on the structure from r²SCAN+U (U = 2.3 eV on Co), in its magnetic order", "program": "dft", "known_error": "In our tests of HSE06 on 15 magnetic insulators, beside four in which it gave no value or didn't finish, the electronic permittivity was typically 6% from the measured one, and no crystal's mean error was much over 10%, except in two compounds of Eu, whose values were 20 and 51% too high."}, "notes": ["The indices and the reflectance, at normal incidence, hold well below the gap and above the vibrations, and the polarisability is by Clausius and Mossotti's relation. A single permittivity is a mean over directions, and the single index and the reflectance follow from the mean electronic permittivity. The principal indices are listed lowest first, and the birefringence is their spread.", "Tensors have x along a and y in the plane of a and b, and a Born tensor is that of the atom at its site's listed position, with a row for each direction of the field.", "The structure's stability wasn't tested in HSE06.", "The remaining notes are on the crystal's structure and ground state.", "In our tests on five chlorides and bromides, the gap in r²SCAN with a U was up to 1.5 eV too narrow. We have tested no fluoride, whose gap may be several eV too narrow.", "r²SCAN+U can choose the wrong magnetic order, or give one to a crystal that really has none."], "structure": {"cell": {"a": 5.689, "c": 13.441}, "sites": [["Ag", "6a", 0, 0, 0.25], ["Co", "6b", 0, 0, 0], ["F", "18e", 0.4185, 0, 0.25]], "relaxed_in": "r²SCAN+U (U = 2.3 eV on Co)", "starting_structure": "a calculated one from the Alexandria database"}, "values": {"electronic_permittivity": 2.73, "refractive_index": 1.65, "principal_refractive_indices": [1.645, 1.655, 1.655], "birefringence": 0.01, "reflectance_below_the_gap": 0.06, "electronic_polarisability_Å3_per_formula_unit": 5.48, "electronic_permittivity_tensor": [[2.74, 0, 0], [0, 2.74, 0], [0, 0, 2.71]], "born_charges_e": [{"site": "Ag", "mean": 1.39, "tensor": [[1.46, 0, 0], [0, 1.46, 0], [0, 0, 1.24]]}, {"site": "Co", "mean": 2.32, "tensor": [[2.3, 0, 0], [0, 2.3, 0], [0, 0, 2.34]]}, {"site": "F", "mean": -1.23, "tensor": [[-1.09, 0, 0], [0, -1.42, -0.27], [0, -0.27, -1.19]]}]}, "ground_state": {"method": "r²SCAN+U", "program": "dft", "energy_above_hull_meV_per_atom": 0, "magnetic_order": "antiferromagnetic"}, "run_times": {"this_property": ["HSE06 single point (10 atoms, 50 k-points, spin-polarised): 55 s on 16 vCPUs (Intel Xeon).", "HSE06 DFPT permittivity and Born charges with their ground state (10 atoms, 50 k-points, further k-points of its own for the field's response, spin-polarised): 9.9 min on 16 vCPUs (Intel Xeon).", "Together these used 2.9 vCPU-hours."]}}